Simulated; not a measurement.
{"material": "amorphous SiO₂/largely crystalline HfO₂ with an oxide layer of 75% Nb and 25% Ca", "family": "dipole layers between amorphous silica and largely crystalline hafnia", "design": {"dopant": "Ca", "codopant": "Nb", "share": 75}, "added_cations_1e14_per_cm2": {"Ca": 1.81, "Nb": 5.44}, "method": "Learned potentials made this structure. NEP89 quenched the two films, and PET-MAD relaxed them, and then, with every mass set to 25 u, melted the middle of the stack at 5000 K, held it at 3200 K for 4.5 ps, cooled it to 1400 K in 9 ps and then to 100 K, and relaxed it. r²SCAN at 500 eV (PAW, Γ point, dipole correction) then relaxed it for up to 12 steps, towards 0.12 eV/Å. Atoms tagged 0 stayed where the potentials put them, and those tagged 2 moved as one body. The undoped stacks' and crystalline oxides' values were calculated beforehand in the DFT code, with the same PAW files. A threshold shift is the vacuum step of a blank, which is the same stack with a layer of HfO₂, less this stack's.", "check_against_measurements": "This method missed its check: for six elements, differences between mean shifts were 0.32 V off, where 0.25 was allowed and predicting no change gives 0.44. That supports a large change's direction, and not its size. The other quantities are unchecked. No measured shift was compared for Ca. No measured shift was compared for Nb.", "limits": "There is no silicon channel, gate metal or fixed charge, and the layer was put at the interface by hand. The potentials have no explicit long-range electrostatics. PET-MAD's energies favour large dipoles more than r²SCAN's do, so it probably exaggerates differences between layers. The slab's free faces can set its gap. The melt's height is fixed by an assumed volume for each oxide, which the added thickness mostly repeats.", "note": "This is one small glass. Its step scatters from glass to glass by 0.6 to 1.2 V, depending on the layer, so only the mean of many is a prediction. A state's shares are as the DFT code divides it among the atoms, and another division would give other shares.", "zero_of_the_shifts": "The blank only adds HfO₂ to HfO₂, which should shift nothing, yet its vacuum step lies 0.26 ± 0.05 V from that of the stack with no layer, for an unknown cause. So the zero of these shifts is unsure by about that much, and those from the blank were mostly more negative than the measured ones.", "threshold_shift_of_all_cells_V": {"mean": -0.289, "standard_error": 0.073, "cells": 126, "mean_from_the_stack_with_no_layer": -0.029}, "r2SCAN": {"vacuum_step_hafnia_less_silica_eV": -2.163, "slab_gap_eV": 2.953, "highest_filled_state_shares": {"O": 0.95, "Si": 0.04, "Hf": 0.0, "Nb": 0.0, "Ca": 0.0}, "lowest_empty_state_shares": {"O": 0.34, "Si": 0.0, "Hf": 0.09, "Nb": 0.56, "Ca": 0.01}, "threshold_shift_V": 0.334, "largest_force_left_eV_per_angstrom": 0.109, "dopants": {"Ca": {"effective_coordination_number": 5.58, "oxygen_bond_angstrom": 2.396, "share_of_its_oxygens_on_Si": 0.5, "share_of_its_oxygens_on_Hf": 0.42}, "Nb": {"effective_coordination_number": 4.74, "oxygen_bond_angstrom": 1.926, "share_of_its_oxygens_on_Si": 0.18, "share_of_its_oxygens_on_Hf": 0.68}}, "Si_O_Si_bridges": 43, "oxygens_on_one_Si": 10, "O_O_bonds": 0}, "structure_from_the_learned_potentials": {"cell_angstrom": [10.5, 10.5, 29.0], "elements": "O O Si O O Si O O O O Si Si O Si O O Si Si Si O Si O O O Si Si O O O O Si Si O O O O Si O O O O O Si O Si Si O Si O O O O Si O O O O O O O O Si O Si Si Si O O Si O O O O O Hf O O O O O O Hf Hf Hf Hf O Hf Hf O O O O O O O Hf O Hf O O O O O O Hf O Hf Hf O O Hf O Hf O O O O O Hf Hf Hf O O Hf O O O Hf O O O Hf Hf O O Hf O O O O Hf Hf O O O O Nb Nb O Ca O O Nb O O O Nb Nb O O O O Ca Nb O O O O O", "tags": "1001110011011110011100101001010001101000000101000011000101100111111101012112212121111221111122222121122112221122212211111111222211122122121122221111111111111111111111111", "positions_angstrom": [[2.67, 5.596, 11.34], [4.109, 6.675, 7.15], [1.584, 4.051, 7.673], [9.671, 9.827, 11.613], [7.726, 5.256, 10.677], [1.658, 4.406, 10.852], [2.352, 7.379, 5.397], [8.678, 5.124, 7.29], [3.846, 1.866, 9.924], [8.951, 3.44, 9.383], [1.629, 8.667, 6.117], [10.388, 5.87, 12.675], [2.978, 0.389, 11.905], [1.126, 9.365, 9.049], [4.203, 2.859, 12.318], [1.655, 8.47, 7.744], [7.398, 9.168, 8.206], [4.096, 9.669, 11.632], [9.047, 10.413, 10.158], [3.237, 7.854, 15.07], [3.836, 0.393, 5.975], [2.869, 3.189, 7.205], [4.999, 2.968, 16.267], [0.127, 3.354, 7.509], [3.955, 6.372, 11.953], [7.943, 5.652, 5.926], [7.91, 9.407, 5.106], [10.163, 10.096, 9.009], [6.96, 10.434, 7.286], [5.32, 10.221, 12.566], [5.672, 6.67, 7.57], [6.789, 10.482, 5.665], [5.194, 10.15, 5.425], [2.082, 0.137, 9.142], [3.84, 8.057, 11.987], [5.534, 3.272, 6.331], [0.272, 8.627, 11.854], [0.074, 8.82, 5.629], [6.182, 8.06, 8.266], [6.534, 6.389, 6.238], [7.602, 4.289, 5.054], [2.514, 9.981, 5.723], [3.943, 3.288, 5.976], [6.455, 4.733, 14.274], [9.007, 8.393, 5.832], [5.518, 0.536, 14.008], [3.984, 0.674, 7.58], [2.973, 6.073, 6.144], [8.116, 2.613, 6.957], [3.692, 1.853, 5.221], [0.234, 4.811, 11.516], [1.703, 4.401, 9.252], [9.042, 3.619, 7.805], [3.614, 4.779, 5.322], [7.008, 1.477, 5.021], [5.187, 6.01, 10.963], [8.846, 6.849, 5.279], [4.403, 9.805, 10.019], [9.2, 5.274, 13.611], [8.65, 8.45, 7.43], [5.913, 5.393, 8.538], [3.65, 0.48, 9.131], [8.448, 1.3, 10.595], [7.923, 3.55, 10.615], [3.218, 1.973, 11.425], [6.198, 5.096, 10.108], [1.168, 8.546, 10.474], [6.307, 3.434, 10.24], [7.038, 2.917, 5.791], [7.78, 9.479, 9.72], [1.665, 5.462, 6.895], [1.868, 2.871, 11.358], [0.473, 6.03, 23.973], [7.787, 9.384, 18.206], [2.892, 7.868, 19.848], [8.114, 7.771, 21.964], [5.393, 0.776, 22.159], [6.798, 1.121, 16.748], [8.158, 2.519, 23.918], [1.41, 0.955, 16.177], [0.468, 2.53, 23.978], [2.802, 1.066, 19.645], [0.324, 10.332, 17.207], [3.136, 4.104, 19.742], [3.198, 1.839, 16.119], [0.466, 9.533, 23.979], [6.866, 4.271, 23.546], [5.438, 2.446, 18.125], [9.211, 9.479, 20.324], [1.177, 7.878, 18.91], [6.84, 10.144, 14.456], [3.88, 9.611, 20.192], [8.114, 4.268, 21.96], [8.158, 9.516, 23.924], [5.393, 4.276, 22.156], [1.616, 7.781, 23.55], [0.143, 0.778, 22.162], [7.998, 5.116, 17.533], [2.864, 7.787, 21.963], [4.281, 2.468, 20.333], [1.534, 2.818, 20.123], [8.114, 0.768, 21.966], [5.393, 7.779, 22.158], [3.97, 6.109, 20.293], [4.636, 3.665, 14.027], [0.141, 7.78, 22.163], [4.278, 2.526, 22.445], [6.864, 7.771, 23.549], [8.728, 2.097, 14.586], [4.275, 5.735, 13.422], [1.614, 0.781, 23.553], [8.163, 6.015, 23.919], [9.529, 2.525, 22.447], [8.227, 3.172, 12.185], [5.717, 2.524, 23.973], [2.909, 9.532, 23.923], [9.307, 2.506, 20.348], [9.67, 6.065, 20.345], [5.577, 9.604, 18.542], [8.319, 7.698, 19.727], [10.451, 4.103, 19.921], [4.228, 0.62, 18.05], [3.068, 2.71, 18.134], [8.394, 0.748, 19.748], [2.864, 4.279, 21.96], [2.914, 6.031, 23.914], [2.911, 2.534, 23.922], [9.531, 6.025, 22.447], [4.181, 7.724, 18.317], [9.439, 1.326, 18.023], [6.285, 7.974, 19.666], [9.527, 9.528, 22.45], [6.862, 0.771, 23.55], [1.597, 5.339, 19.183], [5.72, 6.024, 23.97], [4.281, 6.028, 22.441], [7.241, 5.772, 19.373], [0.143, 4.276, 22.162], [6.462, 0.85, 19.383], [4.926, 4.429, 18.718], [1.618, 4.278, 23.548], [4.276, 9.528, 22.448], [5.716, 9.524, 23.976], [2.864, 0.785, 21.966], [7.779, 7.697, 15.41], [5.72, 9.006, 16.653], [8.041, 3.874, 13.967], [1.512, 7.687, 14.837], [8.445, 3.981, 15.944], [8.182, 0.844, 12.781], [0.58, 8.541, 16.318], [9.954, 4.596, 18.048], [8.363, 1.976, 16.52], [9.926, 7.258, 11.995], [1.107, 6.185, 13.701], [9.094, 6.97, 17.864], [7.535, 9.312, 16.093], [5.483, 6.28, 18.791], [2.888, 3.206, 14.796], [1.319, 0.049, 18.936], [4.218, 0.547, 14.939], [6.165, 6.057, 17.047], [5.437, 7.048, 15.055], [0.483, 6.428, 17.89], [6.118, 2.051, 13.823], [9.098, 0.017, 15.994], [7.402, 3.22, 18.059], [1.048, 8.825, 13.278], [1.316, 6.128, 16.348]]}, "structure_after_r2SCAN": {"cell_angstrom": [10.5, 10.5, 29.0], "elements": "O O Si O O Si O O O O Si Si O Si O O Si Si Si O Si O O O Si Si O O O O Si Si O O O O Si O O O O O Si O Si Si O Si O O O O Si O O O O O O O O Si O Si Si Si O O Si O O O O O Hf O O O O O O Hf Hf Hf Hf O Hf Hf O O O O O O O Hf O Hf O O O O O O Hf O Hf Hf O O Hf O Hf O O O O O Hf Hf Hf O O Hf O O O Hf O O O Hf Hf O O Hf O O O O Hf Hf O O O O Nb Nb O Ca O O Nb O O O Nb Nb O O O O Ca Nb O O O O O", "tags": "1001110011011110011100101001010001101000000101000011000101100111111101012112212121111221111122222121122112221122212211111111222211122122121122221111111111111111111111111", "positions_angstrom": [[2.727, 5.652, 11.298], [4.109, 6.675, 7.15], [1.584, 4.051, 7.673], [9.702, 9.9, 11.577], [7.763, 5.28, 10.648], [1.697, 4.466, 10.842], [2.352, 7.379, 5.397], [8.678, 5.124, 7.29], [3.825, 1.918, 9.918], [8.97, 3.445, 9.379], [1.629, 8.667, 6.117], [10.443, 5.966, 12.652], [2.993, 0.438, 11.908], [1.127, 9.399, 9.021], [4.228, 2.874, 12.344], [1.655, 8.47, 7.744], [7.398, 9.168, 8.206], [4.132, 9.74, 11.632], [9.04, 10.455, 10.125], [3.357, 7.996, 14.956], [3.836, 0.393, 5.975], [2.869, 3.189, 7.205], [5.165, 3.111, 16.245], [0.127, 3.354, 7.509], [4.001, 6.44, 11.918], [7.943, 5.652, 5.926], [7.91, 9.407, 5.106], [10.165, 10.138, 8.986], [6.96, 10.434, 7.286], [5.356, 10.314, 12.558], [5.672, 6.67, 7.57], [6.789, 10.482, 5.665], [5.194, 10.15, 5.425], [2.079, 0.172, 9.134], [3.89, 8.122, 11.969], [5.534, 3.272, 6.331], [0.303, 8.708, 11.821], [0.074, 8.82, 5.629], [6.182, 8.06, 8.266], [6.534, 6.389, 6.238], [7.602, 4.289, 5.054], [2.514, 9.981, 5.723], [3.943, 3.288, 5.976], [6.534, 4.879, 14.199], [9.007, 8.393, 5.832], [5.637, 0.691, 13.943], [3.984, 0.674, 7.58], [2.973, 6.073, 6.144], [8.116, 2.613, 6.957], [3.692, 1.853, 5.221], [0.281, 4.902, 11.5], [1.724, 4.407, 9.249], [9.042, 3.619, 7.805], [3.614, 4.779, 5.322], [7.008, 1.477, 5.021], [5.25, 6.066, 10.96], [8.846, 6.849, 5.279], [4.422, 9.873, 10.02], [9.256, 5.379, 13.592], [8.65, 8.45, 7.43], [5.913, 5.393, 8.538], [3.646, 0.524, 9.128], [8.429, 1.336, 10.577], [7.95, 3.572, 10.608], [3.231, 2.021, 11.431], [6.232, 5.124, 10.102], [1.19, 8.592, 10.451], [6.324, 3.463, 10.285], [7.038, 2.917, 5.791], [7.791, 9.495, 9.715], [1.665, 5.462, 6.895], [1.895, 2.944, 11.394], [0.628, 6.197, 23.909], [7.938, 9.528, 18.14], [3.038, 8.072, 19.78], [8.268, 7.938, 21.9], [5.548, 0.943, 22.095], [6.958, 1.262, 16.704], [8.312, 2.686, 23.854], [1.535, 1.122, 16.128], [0.623, 2.697, 23.914], [2.954, 1.231, 19.599], [0.484, 10.468, 17.142], [3.282, 4.267, 19.679], [3.323, 2.015, 16.114], [0.621, 9.699, 23.915], [7.02, 4.437, 23.482], [5.602, 2.617, 18.096], [9.371, 9.639, 20.258], [1.318, 7.989, 18.854], [6.962, 10.307, 14.399], [4.059, 9.788, 20.148], [8.268, 4.435, 21.896], [8.312, 9.683, 23.86], [5.547, 4.442, 22.092], [1.77, 7.948, 23.486], [0.298, 0.945, 22.098], [8.112, 5.268, 17.495], [3.018, 7.954, 21.899], [4.443, 2.632, 20.272], [1.691, 2.96, 20.083], [8.268, 0.934, 21.902], [5.547, 7.946, 22.094], [4.101, 6.297, 20.222], [4.722, 3.781, 13.983], [0.296, 7.947, 22.099], [4.432, 2.693, 22.381], [7.019, 7.938, 23.484], [8.873, 2.24, 14.579], [4.319, 5.811, 13.391], [1.768, 0.947, 23.489], [8.317, 6.182, 23.855], [9.683, 2.692, 22.383], [8.358, 3.24, 12.16], [5.871, 2.691, 23.909], [3.064, 9.699, 23.859], [9.464, 2.664, 20.289], [9.814, 6.223, 20.277], [5.732, 9.776, 18.467], [8.459, 7.866, 19.653], [10.599, 4.257, 19.857], [4.389, 0.805, 18.003], [3.193, 2.874, 18.091], [8.55, 0.91, 19.698], [3.019, 4.445, 21.896], [3.069, 6.198, 23.85], [3.066, 2.7, 23.857], [9.685, 6.191, 22.382], [4.32, 7.909, 18.258], [9.614, 1.446, 17.987], [6.43, 8.15, 19.603], [9.681, 9.694, 22.386], [7.017, 0.938, 23.486], [1.731, 5.457, 19.107], [5.875, 6.191, 23.906], [4.436, 6.194, 22.377], [7.358, 5.934, 19.331], [0.297, 4.442, 22.098], [6.627, 1.001, 19.336], [5.06, 4.598, 18.656], [1.773, 4.445, 23.484], [4.431, 9.695, 22.384], [5.87, 9.69, 23.912], [3.018, 0.952, 21.902], [7.924, 7.86, 15.336], [5.861, 9.174, 16.585], [8.1, 3.973, 13.917], [1.626, 7.819, 14.758], [8.47, 4.127, 15.903], [8.381, 0.945, 12.795], [0.722, 8.694, 16.236], [10.07, 4.736, 17.991], [8.512, 2.124, 16.497], [9.951, 7.347, 11.985], [1.174, 6.301, 13.654], [9.218, 7.113, 17.798], [7.683, 9.466, 16.029], [5.612, 6.458, 18.735], [3.002, 3.418, 14.845], [1.546, 0.127, 18.857], [4.354, 0.768, 14.896], [6.298, 6.228, 16.99], [5.558, 7.194, 14.954], [0.613, 6.564, 17.824], [6.27, 2.197, 13.745], [9.249, 0.166, 15.94], [7.57, 3.359, 18.056], [1.09, 8.943, 13.23], [1.436, 6.269, 16.28]]}, "run_times": ["melt and quench of 2 cells with the learned potential PET-MAD, 64 runs (169 atoms): 3,051 to 6,367 s each on 4 vCPUs (AMD EPYC).", "r²SCAN relaxation, 128 runs (169 atoms): 98 to 828 s each on 16 vCPUs (AMD EPYC, Intel Xeon).", "HSE06 single point, 3 runs (169 atoms): 492 to 898 s each on 16 vCPUs (AMD EPYC, Intel Xeon)."]}